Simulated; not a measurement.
{"formula": "Sn6SbTe3S2", "space_group": "C2/m", "property": "plasma frequency and Fermi velocity", "method": {"name": "r²SCAN+rVV10", "program": "The DFT code and BoltzTraP2 26.3.1", "known_error": "In our tests on 28 metals, its plasma frequencies missed the measured ones by 13% in the median and were mostly too high, most of all in the magnets Fe and FeSn, at 1.7 and 2.6 times the measured."}, "notes": ["BoltzTraP2 interpolated the bands from 1241 irreducible k-points. The sums over the Fermi surface are at 300 K, without spin–orbit coupling. The plasma frequency is Drude's, unscreened. All electrons are taken to have one mean free path λ, which isn't calculated. Correlations that make electrons heavier are left out."], "structure": {"cell": {"a": 7.438, "b": 12.997, "c": 7.477, "beta": 109.55}, "sites": [["Sn", "4i", 0.262, 0, 0.7664], ["Sn", "8j", 0.2471, 0.1712, 0.2274], ["Sb", "2a", 0, 0, 0], ["Te", "2d", 0, 0.5, 0.5], ["Te", "4h", 0, 0.1597, 0.5], ["S", "4g", 0, 0.3257, 0]], "relaxed_in": "r²SCAN+rVV10", "starting_structure": "a calculated one from the Alexandria database"}, "values": {"plasma_frequency_eV": 3.31, "rms_fermi_velocity_1e5_m_per_s": 6.11, "resistivity_times_mean_free_path_1e-16_ohm_m2": 30.0, "lowest_plasma_frequency_eV": 3.12, "highest_plasma_frequency_eV": 3.65, "resistivity_times_mean_free_path_along_best_axis_1e-16_ohm_m2": 26.4, "resistivity_times_mean_free_path_along_worst_axis_1e-16_ohm_m2": 32.4}, "ground_state": {"method": "r²SCAN+rVV10", "program": "dft", "energy_above_hull_meV_per_atom": 72, "magnetic_order": "none"}, "notes_on_the_results": {"notes": ["The plasma frequency is 3.65 eV at 18° from c, 3.14 at 18° from the normal to the bc plane and 3.12 along b, with a root mean square of 3.31. On their own k-mesh, these sums have 0.32 states per eV and atom at the Fermi level.", "The resistivity times λ is 26.4 × 10⁻¹⁶ Ω m² at 6° from c, 32.1 at 6° from the normal to the bc plane and 32.4 along b, with a harmonic mean of 30.0."]}, "run_times": {"this_property": ["r²SCAN+rVV10 single point with band energies, 7 runs (12 atoms, 135 k-points): from 15 s (bands at 183 k-points) to 60 s (bands at 1,241 k-points) on 16 vCPUs (AMD EPYC), summing to 3.5 min.", "BoltzTraP2, band interpolation and Boltzmann transport, 4 runs (12 atoms, 3 bands): from 3 s (77 irreducible k-points) to 9 s (1,241 irreducible k-points) on 4 vCPUs (AMD EPYC), summing to 22 s.", "Together these used 58 vCPU-minutes."]}}